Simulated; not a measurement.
{"molecule": "MoCp2Me2", "what": "The cross section and rate for the ionisation of bis(cyclopentadienyl)dimethylmolybdenum by electrons, with its polarisability, in the gas", "formula": "C12H16Mo", "ligands": {"Cp": "cyclopentadienyl", "Me": "methyl"}, "about": "Each species is calculated as one molecule in vacuum, in its lowest form found. Molecules are chosen to fill series, and some have never been made.", "series": ["The ions of MCp2Me2, in the gas", "The ions of MoCp2X2, in the gas", "The ions of MoCpₙMe2, in the gas", "The ions of MoCp2Meₙ, in the gas"], "method": {"structure": "The lowest form found of the neutral, a singlet, from starts that the learned potential OrbMol-v2 proposed. It was relaxed in ωB97X-D3(BJ), in PySCF.", "cross_section": "The binary-encounter-Bethe (BEB) model of Kim and Rudd (Phys. Rev. A 50, 3954), a formula with no fitted constant, on the binding and kinetic energies of Hartree–Fock orbitals from PySCF 2.15.1. Those are in def2-TZVP. The level with the largest share (97%) of the orbital that ωB97X-D3(BJ)'s ion lacks is moved to ωB97M-V's vertical ionisation energy, as is any that lies above that, and the others keep Hartree–Fock's energies, which are often too deep. The rates depend strongly on those levels, so they're rougher than the peak. It's the total over all the ions that a collision gives, but leaves out excitation followed by autoionisation. Orbitals of like energies are listed together. Atoms beyond Ne have that basis uncontracted, and SBKJC core potentials, after Huo and Kim (Chem. Phys. Lett. 319, 576). Ionisation from those cores is left out.", "on_G₀W₀'s_levels": "The same sum, on ωB97X-D3(BJ)'s orbitals in that basis, with their binding energies from PySCF's G₀W₀ (density-fitted, by analytic continuation), and with no level moved. Each estimates a band of the photoelectron spectrum, without spin–orbit coupling, though beyond about 20 eV a real band often breaks up into satellites. Levels that DFT puts deeper than 40 eV only keep DFT's energies, and are marked so. A level's make-up is Löwdin's, in the free atoms' orbitals.", "dipole_and_polarisability": "ωB97M-V without its VV10 term, in PySCF, with all electrons in x2c-TZVPPall and diffuse functions. The polarisability is the electronic part alone, from the dipole in small static fields."}, "checks_against_measurements": ["On 1 measured peak cross section of a transition metal's compound, BEB on Hartree–Fock's levels is off by 0.30 Å² (2.0%), but that is too few to judge. BEB on G₀W₀'s levels is off by 9.7%.", "The rates, and the cross sections away from the peak, aren't checked.", "On 23 measured first photoelectron bands of transition metals' compounds (mostly closed shells), G₀W₀ is off by a mean of 0.25 eV (2.6%) and at most 0.7 eV, which passes the limit of 5% that was set beforehand. Their deeper levels aren't checked.", "On 16 measured polarisabilities (of hydrides, halides, three metallocenes and OsO4), ωB97M-V is off by a mean of 0.31 Å³ (3.6%), which passes the limit of 6% that was set beforehand, as do its trends. It had no case like this one, so this counts as unchecked."], "vertical_ionisation_energy_eV": {"ωB97M-V": 6.07, "PBE0-D3(BJ)": 5.98, "r²SCAN-D4": 5.97, "B2GP-PLYP-D3(BJ)": 6.07}, "Hartree–Fock_orbitals_[binding_eV,kinetic_eV,electrons]": [[7.7, 47.7, 2, "moved to the ionisation energy"], [9.2, 33.7, 4], [9.6, 32.4, 4], [10.0, 33.8, 2], [10.3, 33.4, 2], [13.0, 27.6, 4], [13.3, 29.4, 2], [14.3, 26.5, 4], [14.6, 36.3, 6], [14.9, 34.9, 2], [15.5, 28.9, 2], [15.6, 32.5, 8], [19.6, 26.4, 4], [20.4, 36.2, 6], [20.9, 34.6, 2], [23.3, 33.4, 2], [24.0, 31.5, 2], [26.6, 41.3, 8], [32.2, 39.0, 4], [50.3, 49.6, 6], [81.6, 32.9, 2], [305.7, 435.9, 24]], "BEB_cross_section_Å²": {"8 eV": 0.628, "10 eV": 1.6, "12 eV": 3.78, "15 eV": 7.24, "20 eV": 14.3, "30 eV": 24.4, "50 eV": 32.6, "70 eV": 34.1, "100 eV": 33.0, "200 eV": 25.9, "500 eV": 15.1, "1000 eV": 9.15}, "its_peak": {"eV": 72, "Å²": 34.1}, "BEB_rate_coefficient_for_Maxwellian_electrons_m³_per_s": {"kT = 2 eV": {"value": 2.3e-15, "with_the_methods'_highest_and_lowest_ionisation_energies": [2.3e-15, 2.5e-15]}, "kT = 3 eV": {"value": 1.2e-14, "with_the_methods'_highest_and_lowest_ionisation_energies": [1.2e-14, 1.3e-14]}, "kT = 5 eV": {"value": 5.9e-14, "with_the_methods'_highest_and_lowest_ionisation_energies": [5.9e-14, 6e-14]}, "kT = 10 eV": {"value": 2.6e-13, "with_the_methods'_highest_and_lowest_ionisation_energies": [2.6e-13, 2.6e-13]}}, "on_G₀W₀'s_levels": {"G₀W₀_levels_[binding_eV,kinetic_eV,electrons,make-up]": [[6.0, 46.0, 2, "74% Mo 4d, 20% C 2p"], [8.4, 34.4, 2, "73% C 2p"], [8.8, 31.9, 2, "78% C 2p"], [9.0, 36.3, 4, "72% C 2p, 22% Mo 4d"], [9.5, 36.1, 2, "70% C 2p, 21% Mo 4d"], [9.8, 35.0, 2, "71% C 2p, 24% Mo 4d"], [12.1, 29.2, 6, "63% C 2p, 31% H 1s"], [13.0, 28.6, 4, "70% C 2p, 25% H 1s"], [13.2, 36.5, 6, "77% C 2p"], [13.5, 34.0, 2, "73% C 2p, 22% H 1s"], [13.8, 26.4, 2, "87% C 2p"], [14.0, 33.8, 8, "70% C 2p, 25% H 1s"], [17.6, 27.0, 4, "55% C 2p, 29% H 1s"], [18.0, 37.0, 6, "49% C 2p, 25% C 2s"], [18.4, 35.2, 2, "47% C 2p, 25% C 2s"], [20.3, 34.4, 2, "49% C 2s, 40% H 1s"], [20.8, 32.1, 2, "49% C 2s, 40% H 1s"], [22.7, 42.0, 8, "54% C 2s, 29% C 2p"], [27.0, 39.6, 4, "61% C 2s, 24% C 2p"], [44.3, 49.9, 4, "96% Mo 4p", "DFT's"], [45.4, 49.2, 2, "95% Mo 4p", "DFT's"], [71.8, 33.1, 2, "93% Mo 4s", "DFT's"], [279.7, 435.4, 24, "99% C 1s", "DFT's"]], "BEB_cross_section_Å²": {"8 eV": 0.67, "10 eV": 2.21, "12 eV": 4.64, "15 eV": 9.48, "20 eV": 17.8, "30 eV": 29.4, "50 eV": 38.0, "70 eV": 39.3, "100 eV": 37.6, "200 eV": 29.3, "500 eV": 16.9, "1000 eV": 10.2}, "its_peak": {"eV": 68, "Å²": 39.3}, "BEB_rate_coefficient_for_Maxwellian_electrons_m³_per_s": {"kT = 2 eV": 2.9e-15, "kT = 3 eV": 1.5e-14, "kT = 5 eV": 7.4e-14, "kT = 10 eV": 3.2e-13}, "agreement": "Its first level, at 6.03 eV, is 1% below ωB97M-V's vertical ionisation energy. Its peak is 15% above that on Hartree–Fock's levels, and its rate at kT = 3 eV is 26% above theirs."}, "in_ωB97M-V": {"dipole_moment_D": 2.44, "mean_polarisability_Å³": 24.6}, "atoms_in_ωB97X-D3(BJ)_Å": "Mo 0.000 0.000 0.000; C 0.054 -2.046 -0.908; C 0.012 -1.107 -1.989; C -1.257 -0.471 -1.922; C -1.970 -0.987 -0.815; C -1.166 -1.956 -0.160; H 0.851 -2.761 -0.728; H 0.767 -0.956 -2.758; H -1.613 0.300 -2.599; H -2.963 -0.675 -0.500; H -1.453 -2.556 0.701; C 0.975 0.898 1.934; C 1.713 1.378 0.827; C 2.261 0.274 0.124; C 1.868 -0.903 0.843; C 1.047 -0.521 1.954; H 0.427 1.512 2.643; H 1.822 2.422 0.544; H 2.910 0.323 -0.748; H 2.197 -1.914 0.624; H 0.619 -1.176 2.710; C -1.663 0.988 1.099; H -1.356 1.956 1.520; H -2.032 0.353 1.923; H -2.509 1.220 0.436; C -0.251 1.952 -1.036; H -0.108 2.800 -0.350; H -1.268 2.075 -1.435; H 0.463 2.058 -1.871", "run_times": ["ωB97X-D3(BJ) relaxations of a neutral species, with its vibrations, and its single points in four functionals and with spin–orbit coupling, and its ions at that structure, its Hartree–Fock orbitals and its dipole in small fields, in PySCF (29 atoms): 2,063 s on 16 vCPUs (AMD EPYC).", "ωB97X-D3(BJ) single points of a neutral and its cation, with the neutral's Hartree–Fock orbitals and G0W0 levels, in PySCF (29 atoms): 662 s on 16 vCPUs (AMD EPYC)."]}